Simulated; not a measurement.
{"material": "amorphous In₆₅Zn₂₂Zr₁₃ oxide", "family": "amorphous oxide semiconductors", "design": {"base": "In", "second": "Zr", "second_percent": 13, "third": "Zn", "third_percent": 22, "fourth": null, "fourth_percent": 0}, "nominal_atomic_percent": {"In": 26.48, "O": 59.27, "Zn": 8.96, "Zr": 5.3}, "method": "One cell of this glass, which learned potentials quenched from the melt and DFT then relaxed. One cell's values scatter about the glass's. Springs kept the hot anions from pairing. So fast a quench leaves more disorder than a real glass has, and the composition may really crystallise or unmix. VASP then calculated the cells in r²SCAN+rVV10 at one k-point, without spin. A cell counts as relaxed if no force is over 0.15 eV/Å. A learned potential proposes how the ions follow a strain or a field, and directions in which it slides are pinned. That can leave one cell's modulus a fifth too high. The moduli are Voigt's averages, an upper bound. Neighbours are counted within 1.32 times the cation's usual distance to its three nearest anions, and their means are over the cations. The mean bond length averages each kind of bond's median. The formation energy is from the elements' crystals and molecules, whose runs had their own cutoff and k-meshes, with no correction. The electrons' responses are plain r²SCAN's. ε∞ is from our DFT code, by perturbation theory on a 3×3×3 mesh, with the cells as VASP had relaxed them. The ions' part of κ is VASP's, with Born charges from a finite field at one k-point. The spectrum is VASP's, of independent electrons on a 3×3×3 mesh, with the empty bands raised by HSE06's shift. Tauc's line is fitted where α is 30,000 to 200,000 per cm, and no gap is given where it ends well below the cells' lowest transitions. The index is at 633 nm, from our DFT code's ε∞, with that spectrum's dispersion.", "check_against_measurements": {"summary": "Against measurements on dense films and bulk glasses of oxides and oxynitrides, this method's mean error, and its root-mean-square error in a change, were: density 1% low and 5% (45 cases); Young's modulus 18% low and 21% (29 cases); index 1% high and 3% (34 cases); dielectric constant κ 3% low and 37% (76 cases); Tauc gap 13% low and 23% (31 cases, and 1 with no value). Over amorphous materials of all sorts, they were 1% high and 2% for 50 bond lengths, and 1% high and 13% for 53 coordination numbers. No formation energy or thermal conductivity was compared. Those cases had ε∞ from VASP's finite field at one k-point, so the index and κ with our DFT code's ε∞ haven't been compared with measurements.", "properties": {"density": {"bar": "met", "least_change_taken_as_resolved": "12%"}, "Young's modulus": {"bar": "missed, with an error in a change of 21% (23% among films), against a bar of 11% and 64% for predicting no change", "least_change_taken_as_resolved": "26%"}, "refractive index": {"bar": "missed, with an error in a change of 4.1% among films, against a bar of 3.5% and 19% for predicting no change", "least_change_taken_as_resolved": "7%"}, "dielectric constant κ": {"bar": "missed, with an error in a change of 37% (45% among films), against a bar of 15% and 90% for predicting no change", "least_change_taken_as_resolved": "57%"}, "mean bond length": {"bar": "missed, with an error in a change of 2.7% among films, against a bar of 2% and 22% for predicting no change", "least_change_taken_as_resolved": "4%"}, "mean coordination number": {"bar": "missed, with an error in a change of 13% (15% among films), against a bar of 10% and 69% for predicting no change", "least_change_taken_as_resolved": "17%"}}}, "atoms_in_the_cell": {"In": 26, "O": 58, "Zn": 9, "Zr": 5}, "density_g_per_cm3": 6.384, "youngs_modulus_gpa": 100.149, "mean_coordination": 5.375, "mean_bond_length_angstrom": 2.124, "formation_energy_ev_per_atom": -1.99, "static_dielectric_constant": 15.96, "refractive_index": 2.163, "bulk_modulus_gpa": 111.06, "shear_modulus_gpa": 37.1, "electronic_dielectric_constant": 4.438, "hse06_gap_between_levels_at_gamma_ev": 2.536, "failures": [], "structure_from_the_learned_potential": {"cubic_cell_side_angstrom": 10.908, "positions_angstrom": {"In": [[4.795, 9.103, 4.071], [0.746, 2.845, 0.141], [3.923, 3.453, 0.6], [7.564, 3.71, 5.848], [7.604, 6.145, 3.551], [10.41, 6.193, 5.751], [2.323, 0.164, 5.976], [3.03, 10.414, 10.308], [4.849, 5.35, 8.215], [5.751, 0.491, 6.702], [0.19, 2.666, 5.901], [9.46, 3.393, 2.619], [1.302, 4.935, 8.386], [6.52, 5.638, 0.272], [2.996, 2.277, 8.715], [3.29, 6.508, 0.131], [5.444, 0.58, 1.158], [7.918, 8.954, 2.297], [6.674, 8.069, 6.437], [4.054, 3.225, 5.785], [7.97, 10.45, 8.663], [2.826, 1.318, 3.015], [7.422, 0.673, 3.922], [1.643, 4.436, 3.251], [6.307, 3.296, 2.902], [8.627, 1.017, 0.405]], "O": [[9.151, 2.698, 6.735], [3.234, 4.099, 7.59], [1.836, 5.872, 1.442], [6.022, 4.902, 4.173], [4.953, 7.078, 7.054], [3.811, 8.528, 0.451], [0.475, 6.105, 3.702], [9.095, 7.249, 2.623], [5.83, 3.892, 6.932], [6.746, 10.508, 10.698], [10.315, 4.697, 1.191], [3.374, 4.527, 4.309], [8.698, 7.497, 6.658], [10.226, 7.445, 10.691], [10.665, 3.766, 9.378], [7.603, 10.091, 6.543], [1.638, 1.083, 9.923], [9.153, 10.013, 1.004], [2.094, 9.611, 7.51], [4.643, 5.315, 1.457], [2.52, 6.568, 9.071], [2.369, 2.015, 4.924], [4.534, 9.701, 9.054], [9.872, 9.362, 8.121], [8.107, 5.825, 9.689], [0.705, 4.631, 6.403], [0.121, 3.157, 3.903], [5.423, 4.146, 9.987], [6.878, 1.248, 8.219], [6.687, 7.706, 1.054], [7.213, 1.547, 1.895], [4.65, 2.276, 2.26], [0.176, 8.187, 5.336], [7.31, 8.448, 8.906], [4.94, 9.565, 6.093], [6.1, 10.176, 2.804], [10.866, 6.666, 8.006], [1.223, 1.74, 7.51], [0.931, 8.518, 2.033], [10.227, 1.935, 1.316], [3.342, 10.874, 1.458], [8.765, 10.035, 4.057], [8.069, 2.809, 10.224], [8.09, 2.688, 4.032], [8.761, 5.197, 4.982], [3.426, 7.626, 3.483], [2.392, 3.844, 10.105], [5.176, 6.72, 9.865], [2.922, 10.321, 4.073], [9.636, 0.741, 9.332], [4.457, 1.631, 10.324], [10.906, 0.04, 6.197], [5.847, 1.669, 4.961], [7.602, 4.645, 1.866], [1.122, 9.491, 9.93], [2.121, 2.909, 1.795], [6.546, 7.83, 4.293], [3.883, 1.321, 7.065]], "Zn": [[9.194, 2.584, 8.597], [6.229, 2.503, 9.465], [4.409, 5.884, 3.44], [9.164, 4.458, 10.525], [1.479, 7.813, 3.971], [10.806, 9.319, 0.5], [3.871, 8.637, 7.55], [2.792, 9.038, 2.049], [1.285, 8.004, 8.641]], "Zr": [[10.829, 6.666, 1.636], [9.618, 9.446, 5.87], [0.428, 0.006, 8.408], [5.798, 8.631, 10.339], [9.169, 7.349, 8.898]]}}, "structure_relaxed_by_dft": {"cubic_cell_side_angstrom": 10.885, "positions_angstrom": {"In": [[4.78, 9.079, 4.058], [0.735, 2.843, 0.138], [3.901, 3.445, 0.604], [7.579, 3.696, 5.887], [7.573, 6.119, 3.566], [10.404, 6.174, 5.719], [2.329, 0.142, 5.957], [3.047, 10.409, 10.275], [4.844, 5.338, 8.188], [5.724, 0.491, 6.698], [0.204, 2.619, 5.874], [9.404, 3.354, 2.62], [1.302, 4.921, 8.345], [6.491, 5.614, 0.287], [3.001, 2.293, 8.694], [3.269, 6.506, 0.101], [5.436, 0.584, 1.176], [7.898, 8.924, 2.315], [6.673, 8.066, 6.412], [4.058, 3.211, 5.752], [7.969, 10.447, 8.622], [2.792, 1.309, 2.999], [7.403, 0.656, 3.949], [1.612, 4.417, 3.228], [6.262, 3.272, 2.967], [8.595, 0.996, 0.414]], "O": [[9.15, 2.655, 6.738], [3.236, 4.101, 7.546], [1.818, 5.857, 1.409], [5.979, 4.905, 4.205], [4.965, 7.05, 7.014], [3.819, 8.522, 0.425], [0.483, 6.105, 3.7], [9.07, 7.219, 2.641], [5.835, 3.868, 6.943], [6.73, 10.49, 10.686], [10.282, 4.681, 1.219], [3.355, 4.483, 4.266], [8.695, 7.497, 6.616], [10.191, 7.439, 10.666], [10.633, 3.784, 9.369], [7.594, 10.103, 6.494], [1.639, 1.09, 9.921], [9.122, 9.969, 0.999], [2.104, 9.588, 7.505], [4.615, 5.314, 1.438], [2.529, 6.576, 9.005], [2.346, 1.993, 4.913], [4.553, 9.696, 9.009], [9.859, 9.349, 8.097], [8.068, 5.813, 9.666], [0.686, 4.593, 6.382], [0.101, 3.135, 3.886], [5.39, 4.132, 9.968], [6.872, 1.26, 8.19], [6.671, 7.688, 1.055], [7.208, 1.548, 1.921], [4.624, 2.271, 2.26], [0.231, 8.179, 5.362], [7.298, 8.441, 8.847], [4.917, 9.548, 6.075], [6.083, 10.164, 2.813], [10.84, 6.647, 7.976], [1.223, 1.758, 7.534], [0.923, 8.507, 2.032], [10.2, 1.912, 1.315], [3.34, 10.854, 1.45], [8.782, 10.02, 4.04], [8.048, 2.803, 10.223], [8.062, 2.665, 4.076], [8.739, 5.176, 4.988], [3.425, 7.605, 3.459], [2.384, 3.864, 10.072], [5.182, 6.708, 9.822], [2.91, 10.277, 4.054], [9.623, 0.742, 9.331], [4.446, 1.615, 10.301], [0.023, 0.066, 6.192], [5.776, 1.671, 4.932], [7.553, 4.62, 1.895], [1.137, 9.471, 9.904], [2.105, 2.895, 1.777], [6.557, 7.843, 4.266], [3.868, 1.322, 7.047]], "Zn": [[9.189, 2.589, 8.6], [6.222, 2.506, 9.439], [4.379, 5.859, 3.41], [9.131, 4.457, 10.526], [1.501, 7.81, 3.973], [10.786, 9.31, 0.488], [3.871, 8.588, 7.537], [2.782, 9.025, 2.025], [1.27, 7.998, 8.579]], "Zr": [[10.798, 6.659, 1.64], [9.624, 9.428, 5.845], [0.443, 0.022, 8.413], [5.797, 8.617, 10.307], [9.146, 7.33, 8.874]]}}, "run_times": ["r²SCAN response to a field in our DFT code, 4 runs (98 to 99 atoms): 30 to 35 s each on one H100."]}